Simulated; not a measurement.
{"formula": "AgMgRhF6", "space_group": "P-31c", "property": "band gap under pressure", "method": {"name": "r²SCAN, from cells of slightly less and more volume with the shape and atoms relaxed, at 0 K", "program": "dft", "known_error": "In our tests of r²SCAN on nine mostly stiff crystals without moments, the gap's dE/d ln V was on average 1.0 eV from the measured one and its dE/dP 7 meV per GPa, though a soft crystal's error per GPa can be many times that."}, "notes": ["The remaining notes are on the crystal's structure and ground state.", "r²SCAN puts Cu's and Ag's filled d levels too high, so such a compound's gap is typically 1 to 2 eV too narrow, and can close."], "values": {"gap_slope_with_pressure_meV_per_GPa": -62.1, "gap_slope_with_log_volume_eV": 3.25, "least_direct_gap_slope_with_log_volume_eV": 3.29, "hydrostatic_bulk_modulus_GPa": 52.3}, "structure": {"cell": {"a": 5.255, "c": 10.422}, "sites": [["Ag", "2b", 0, 0, 0], ["Mg", "2c", "1/3", "2/3", 0.25], ["Rh", "2d", "2/3", "1/3", 0.25], ["F", "12i", 0.0013, 0.3598, 0.648]], "relaxed_in": "r²SCAN", "starting_structure": "a calculated one from the Alexandria database"}, "ground_state": {"method": "r²SCAN", "program": "dft", "energy_above_hull_meV_per_atom": 30, "band_gap_eV": 2.23, "magnetic_order": "none"}, "notes_on_the_results": {"notes": ["With 2% less and more volume (steps of 0.02 in ln V), and the shape and atoms relaxed, the pressure changes by +1.10 and −1.00 GPa, which is a bulk modulus of 52.3 GPa. Each 1% of volume changes a by 0.11% and c by 0.78%.", "The r²SCAN gap changes by −67 meV when squeezed and by +63 meV when stretched, so dE/d ln V is 3.25 eV and dE/dP is −62.1 meV per GPa.", "The least direct gap changes by −68 meV when squeezed and by +63 meV when stretched, so its dE/d ln V is 3.29 eV and its dE/dP is −63.0 meV per GPa."]}, "run_times": {"this_property": ["r²SCAN relaxation in a fixed cell, 7 runs (18 atoms, 196 k-points): from 6 s to 18 s (both of those: 3 steps) on 16 vCPUs (AMD EPYC), summing to 70 s.", "r²SCAN single point with band energies, 3 runs (18 atoms, 48 k-points, bands at 33 k-points): 13 to 14 s each on 4 vCPUs (AMD EPYC), summing to 40 s.", "Together these used 21 vCPU-minutes."]}}